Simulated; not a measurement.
{"formula": "Ag2Br3", "space_group": "C2/m", "property": "orbital make-up of the electronic states", "method": {"name": "r²SCAN+rVV10, with Löwdin's projections of the states", "program": "our DFT code", "known_error": "In our tests on 61 crystals, our DFT code and VASP agreed within 0.05 eV on a centre and 1 point on a share nine times in ten, but another choice of orbitals often changes a share by 10 to 60% of itself, and typically moves a centre by 0.1 eV, or by 0.3 for an early metal's d and 0.7 for a metal's p."}, "notes": ["Our DFT code projects the states on free atoms' orbitals, made orthogonal by Löwdin's method, and our own script averages over energy, so counts and shares are approximate.", "A shell's centre is the mean energy of the middle 80% of its filled states, over all its element's atoms, and its marks are the means around their 10% and 90% points. Its count includes its share of the bonds, so a formally empty shell has one too.", "Energies are from the Fermi level, and states are counted down to −12 eV, or −17 for Br 4p. A shell may have gaps between its marks, so its centre is a mean and needn't be a level. Weight in a distant band can pull a mark far out, and the centre too.", "Densities of states are of both spins, and are converged to about 5%, except beside narrow peaks and in dips. Those at the Fermi level are averaged over about 0.1 eV, so beside a steep edge they take in its tail.", "The rest of the states lies in shells that aren't named, such as most elements' outer s, or in no orbital, as between the atoms. Most metals' empty p shells aren't projected on, so their neighbours' counts and shares take in part of that weight.", "These states are calculated without spin–orbit coupling, which would split Br 4p.", "The remaining notes are on the crystal's structure and ground state.", "Without a U, r²SCAN+rVV10 can turn an insulating oxide or halide with moments into a metal.", "r²SCAN+rVV10 can give a metal moments that are too large, or that the real one lacks, and can choose the wrong order."], "caution": "The crystal's structure or ground state is in some doubt; see the notes after the results.", "values": {"filled_shells": {"Ag 4d": {"electrons_per_atom": 9.8, "centre_eV": -3.05, "lower_mark_eV": -4.4, "upper_mark_eV": -1.3}, "Br 4p": {"electrons_per_atom": 5.4, "centre_eV": -2.56, "lower_mark_eV": -4.6, "upper_mark_eV": -0.6}}, "states_at_the_fermi_level_per_eV_per_atom": 0.57, "mean_states_per_eV_per_atom_in_ranges_from_the_fermi_level": {"−1.5 to 0 eV": 0.93, "−0.3 to 0 eV": 0.86, "0 to 0.3 eV": 0.39, "0 to 1.5 eV": 0.13}, "shares_at_the_fermi_level_percent": {"Br 4p": 67, "Ag 4d": 31, "the rest": 2}, "states_at_the_fermi_level_per_eV_per_atom_of_its_element": {"Ag 4d": 0.45, "Br 4p": 0.63}}, "structure": {"cell": {"a": 7.163, "b": 11.396, "c": 7.114, "beta": 116.59}, "sites": [["Ag", "2a", 0, 0, 0], ["Ag", "2d", 0, 0.5, 0.5], ["Ag", "4g", 0, 0.3397, 0], ["Br", "4i", 0.2452, 0, 0.7384], ["Br", "8j", 0.2471, 0.168, 0.2498]], "relaxed_in": "r²SCAN+rVV10", "starting_structure": "a calculated one from the Alexandria database"}, "ground_state": {"method": "r²SCAN+rVV10", "program": "our DFT code", "energy_above_hull_meV_per_atom": 3, "magnetic_order": "ferromagnetic", "kind_of_order_is_decided_in_this_method": false}, "notes_on_the_results": {"notes": ["Within 1.5 eV of the Fermi level the density of states, per eV and atom and averaged over about 0.1 eV, is highest (1.12) at −1.05 eV. Within 1.5 eV of the Fermi level it is lowest (0.000) at the upper end of that range.", "The remaining notes are on the crystal's structure and ground state.", "The crystal's relaxation began in space group Cm with 10 atoms in the primitive cell, and ended within 0.03 Å of the higher symmetry of space group C2/m.", "The magnetic order is undecided, since the lowest states are too close to rank with confidence."]}, "run_times": {"this_property": ["Our DFT code, r²SCAN+rVV10 single point with density of states (10 atoms, 294 k-points, 1,584-point k-mesh for the density of states, spin-polarised): 2.1 min on 16 vCPUs (AMD EPYC)."]}}